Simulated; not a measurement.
{"formula": "Ba6Ni5O15", "space_group": "R32", "property": "lattice thermal conductivity", "of": {"temperature_K": 300}, "method": {"name": "the phonons' Boltzmann equation with three-phonon, four-phonon and isotope scattering but none by spins, and wave-like tunnelling between branches, on forces from r²SCAN+U", "program": "The DFT code, phono3py 4.13 and FourPhonon 1.3, with our own scripts for the force constants", "known_error": "In our test of r²SCAN near 300 K on 7 crystals with such strongly damped phonons, it was typically a factor of 1.4 from the measured value, and mostly too low. None of those was a metal or a magnet, or held hydrogen."}, "notes": ["The crystal is taken as perfectly ordered, and any mixing of its elements on one kind of site, as in a solid solution, would usually lower the conductivity, and greatly if their masses differ widely.", "The conductivity is a mean over directions, for the perfect lattice as it is at 0 K, whether or not that survives to this temperature.", "The force constants were fitted to the forces in 52 randomly displaced supercells, with Born charges found by perturbation theory with PBEsol+U, on the crystal as relaxed in that.", "The forces are those of the ferromagnetic state that was calculated, at 0 K. Heat that the spins carry is left out, and so is their scattering of phonons. That scattering would lower the lattice's part, above all where the spins are disordered. In our test at 300 K, MnF₂, MnO and MnTe, and NiO and Fe₂O₃ with a U, came out at 0.7 to 1.4 times their measured conductivities, but Cr₂O₃ at 3.4 times.", "The strongest bonds set the cubic forces' share, which says little of a loosely held atom.", "The carriers' medians are weighted by the heat that each mode carries, and that of the free path needn't be the product of the other two. These medians follow whichever modes still carry the heat, so more scattering can raise them.", "Branches are counted from the lowest at each wavevector.", "The phonons' mesh has 225 wavevectors, and a listed mode's share of the heat is that of all its equivalent wavevectors together. The modes nearest Γ also stand for the longer waves that the mesh misses, so their shares, and those of the lowest frequencies, depend on the mesh.", "Tunnelling between branches is in the conductivity, and is left out of the shares of the heat and of the medians. Tunnelling isn't calculated again for any figure in grains, with one isotope or without four-phonon scattering.", "The grains' walls are taken to scatter every phonon.", "The heat capacity and the diffusivity too are the vibrations' alone.", "Wavevectors q are in the reciprocal axes of the conventional cell.", "The remaining notes are on the crystal's structure and ground state.", "In our tests on oxides of divalent Mn or Ni, the gap in r²SCAN with a U was mostly too narrow, by up to 1.8 eV.", "r²SCAN+U can choose the wrong magnetic order, or give one to a crystal that really has none."], "caution": "Some of these results are doubtful; see the notes after them.", "values": {"conductivity_W_per_m_K": 2.1, "conductivity_by_axis_W_per_m_K": {"a": 1.9, "b": 1.9, "c": 2.5}, "isotopically_pure_conductivity_W_per_m_K": 2.1, "conductivity_in_100_nm_grains_W_per_m_K": 1.6, "lattice_thermal_diffusivity_mm2_per_s": 0.88, "isochoric_heat_capacity_MJ_per_m3_K": 2.36, "heat_carriers": {"median_free_path_nm": 28, "median_speed_km_per_s": 2.6, "median_lifetime_ps": 9.8, "percent_of_heat_capacity_that_carries_half_the_heat": 0.41}, "frequency_below_which_heat_is_carried_cm-1": {"50%": 40, "90%": 157}, "percent_of_heat_by_frequency_cm-1": {"0 to 50": 63, "50 to 100": 24, "100 to 150": 3, "150 to 200": 1, "200 to 250": 1, "250 to 300": 0, "300 to 350": 1, "350 to 400": 2, "over 400": 5}, "percent_of_heat_by_branch": {"1": 28, "2": 30, "3": 26, "4": 1, "5": 1, "6": 0, "7 to 78": 14}, "modes_that_carry_the_most_heat": [{"branch": 3, "at": "q = (1/5, 0, 0)", "equivalent_wavevectors": 6, "frequency_cm-1": 40, "speed_km_per_s": 5.0, "lifetime_ps": 19, "percent_of_heat": 15.6}, {"branch": 2, "at": "q = (1/5, 0, 0)", "equivalent_wavevectors": 6, "frequency_cm-1": 21, "speed_km_per_s": 2.8, "lifetime_ps": 32, "percent_of_heat": 7.8}, {"branch": 1, "at": "q = (1/5, 0, 0)", "equivalent_wavevectors": 6, "frequency_cm-1": 19, "speed_km_per_s": 2.5, "lifetime_ps": 25, "percent_of_heat": 4.8}, {"branch": 1, "at": "q = (1/5, 0, 1/3)", "equivalent_wavevectors": 6, "frequency_cm-1": 30, "speed_km_per_s": 2.5, "lifetime_ps": 18, "percent_of_heat": 3.6}, {"branch": 1, "at": "q = (0, 1/5, 1/3)", "equivalent_wavevectors": 6, "frequency_cm-1": 30, "speed_km_per_s": 2.6, "lifetime_ps": 16, "percent_of_heat": 3.4}, {"branch": 2, "at": "q = (0, 1/5, 1/3)", "equivalent_wavevectors": 6, "frequency_cm-1": 37, "speed_km_per_s": 2.9, "lifetime_ps": 13, "percent_of_heat": 3.3}, {"branch": 2, "at": "q = (1/5, 0, 1/3)", "equivalent_wavevectors": 6, "frequency_cm-1": 37, "speed_km_per_s": 3.0, "lifetime_ps": 12, "percent_of_heat": 3.1}, {"branch": 3, "at": "q = (1/5, 1/5, 0)", "equivalent_wavevectors": 6, "frequency_cm-1": 68, "speed_km_per_s": 4.2, "lifetime_ps": 6.8, "percent_of_heat": 3.0}], "heat_capacity_weighted_anharmonic_linewidth_percent_of_frequency": 6.6, "cubic_forces_at_classical_thermal_displacements_percent_of_harmonic": 15, "four_phonon_percent_of_heat_carrying_phonons_scattering": 6, "tunnelling_percent_of_conductivity": 24}, "structure": {"cell": {"a": 9.937, "c": 12.726}, "sites": [["Ba", "9d", 0.6487, 0, 0], ["Ba", "9e", 0.3355, 0, 0.5], ["Ni", "3a", 0, 0, 0], ["Ni", "6c", 0, 0, 0.2099], ["Ni", "6c", 0, 0, 0.4049], ["O", "9e", 0.8564, 0, 0.5], ["O", "18f", 0.0076, 0.1499, 0.6865], ["O", "18f", 0.0141, 0.8596, 0.1239]], "relaxed_in": "r²SCAN+U (U = 2.4 eV on Ni)", "starting_structure": "a calculated one from the Materials Project"}, "ground_state": {"method": "r²SCAN+U", "program": "dft", "energy_above_hull_meV_per_atom": 0, "magnetic_order": "ferromagnetic", "kind_of_order_is_decided_in_this_method": false}, "notes_on_the_results": {"notes": ["The conductivity would be 6% higher without four-phonon scattering, and unchanged in the relaxation-time approximation.", "Our own correction for the longest sound waves, which phono3py's mesh samples poorly, gives 16% of the conductivity.", "At 300 K its phonons are strongly damped. Heat then also shifts their frequencies, which is left out, and can change the value by a third or more.", "A separate calculation of its harmonic spectrum, by frozen waves, found no imaginary mode at its own wavevectors.", "The remaining notes are on the crystal's structure and ground state.", "The magnetic order is undecided, since the lowest states are too close to rank with confidence. The spins lie 7.1 Å or more apart and hardly couple, so they would be paramagnetic at all but the lowest temperatures."]}, "run_times": {"this_property": ["Drawing of randomly displaced supercells: 2 s on 4 vCPUs (AMD EPYC).", "r²SCAN+U single point, 58 runs (spin-polarised): from 36 s (78 atoms, 6 k-points) to 4.9 min (130 atoms, 12 k-points) on 16 vCPUs (AMD EPYC), summing to 1.7 h.", "PBEsol+U single point, 2 runs (26 atoms, spin-polarised): 26 s (32 k-points) and 55 s (108 k-points) on 4 vCPUs (AMD EPYC).", "PBEsol+U relaxation (26 atoms, 32 k-points, spin-polarised, 7 steps): 20 s on 16 vCPUs (AMD EPYC).", "PBEsol+U single point with band energies, 3 runs (26 atoms, 108 k-points, spin-polarised): from 24 s (bands at 11 k-points) to 46 s (bands at 43 k-points) on 16 vCPUs (AMD EPYC), summing to 1.8 min.", "PBEsol+U DFPT permittivity and Born charges with their ground state (26 atoms, 80 k-points, 96-point k-mesh for the field's response in a reduced basis, spin-polarised): 9.3 min on 16 vCPUs (AMD EPYC).", "phono3py and FourPhonon, phonon Boltzmann transport with three-phonon scattering and randomly sampled four-phonon processes, after a fit of force constants to given forces (26 atoms, 225 three-phonon q-points): 4.3 min on 16 vCPUs (Intel Xeon).", "Together these used 32 vCPU-hours."]}}